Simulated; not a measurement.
{"formula": "Sc3In", "space_group": "Pmmn", "property": "electric field gradients and quadrupole couplings", "method": {"name": "r²SCAN", "program": "dft", "known_error": "In our tests on 74 crystals, none a known magnet or with a U, 83 quadrupole couplings lay typically 10% from the measured ones, but small ones can be far off, and in four salts with nearly degenerate d orbitals Fe's Mössbauer splittings were mostly 1.6 to 3 times too large."}, "notes": ["The gradients are for atoms at rest. Vzz is the tensor's principal value of largest size. A coupling is the size of eQVzz/h, for the isotope's tabulated quadrupole moment Q (Stone, IAEA, INDC(NDS)-0833, 2021). A site's number counts its element's sites in the structure's order.", "Spin–orbit coupling is left out, which can move the gradients at and beside In. In our tests it moved some heavy elements' by next to nothing, and Bi's in Bi₂Se₃ by over half.", "The gradients are those of the magnetic state, whose order, uneven filling of the orbitals or slight distortion can give a site a gradient or an asymmetry that the structure's symmetry forbids. Where it makes a site's atoms differ, the largest is given. An NQR line leaves out the hyperfine field of that order, which would split it.", "The remaining notes are on the crystal's structure and ground state.", "r²SCAN can give a metal moments that are too large, or that the real one lacks, and can choose the wrong order."], "caution": "Some of these results are doubtful; see the notes after them.", "structure": {"origin_choice": 2, "cell": {"a": 5.174, "b": 6.292, "c": 5.7}, "sites": [["Sc", "2a", 0.25, 0.25, 0.139], ["Sc", "4e", 0.25, 0.0029, 0.6586], ["In", "2b", 0.25, 0.75, 0.1676]], "relaxed_in": "r²SCAN", "starting_structure": "a calculated one from the Open Quantum Materials Database"}, "values": {"sites": {"Sc1": {"Vzz_1e21_V_per_m2": -1.6, "asymmetry": 0.1, "isotope": "45Sc", "quadrupole_coupling_size_MHz": 8.51, "highest_NQR_line_MHz": 1.82}, "Sc2": {"Vzz_1e21_V_per_m2": -0.42, "asymmetry": 0.33, "isotope": "45Sc", "quadrupole_coupling_size_MHz": 2.24, "highest_NQR_line_MHz": 0.476}, "In": {"Vzz_1e21_V_per_m2": 4.38, "asymmetry": 0.3, "Vzz_axis": "along c", "isotope": "115In", "quadrupole_coupling_size_MHz": 81.7, "highest_NQR_line_MHz": 13.5}}}, "ground_state": {"method": "r²SCAN", "program": "dft", "energy_above_hull_meV_per_atom": 36, "magnetic_order": "ferromagnetic"}, "notes_on_the_results": {"notes": ["By Löwdin's projections, In's p orbital along the axis of Vzz holds 1.00 electrons, and the two across it 1.03 each on average. These counts move charge from anions to cations, so they compare only between sites with like neighbours, and to about 0.03 electron. In our tests an imbalance of under 0.2 electron followed the gradient poorly.", "At Sc1 and Sc2, a coarser mesh of k-points may change the gradient by up to a quarter, or by 0.04 × 10²¹ V/m² where it is small.", "The remaining notes are on the crystal's structure and ground state.", "The crystal lies 36 meV per atom above another structure of this formula, a measured one (COD 2310365) in space group P6_3/mmc."]}, "run_times": {"this_property": ["r²SCAN single point with electric field gradients, 2 runs (8 atoms, spin-polarised): 37 s (1,008 k-points) and 59 s (1,980 k-points) on 16 vCPUs (AMD EPYC).", "r²SCAN single point (8 atoms, 504 k-points, spin-polarised): 28 s on 16 vCPUs (AMD EPYC).", "Together these used 33 vCPU-minutes."]}}